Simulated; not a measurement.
{"formula": "Y3Ni7B2", "space_group": "R-3m", "property": "optical response and colour of a metal", "method": {"name": "r²SCAN", "program": "dft", "known_error": "In our tests on 21 metals, its reflectance near 633 nm missed the measured one by 4 percentage points in the median, but by 19 to 28 in copper, TiN and AuAl₂, and in an earlier test by 38 in VN."}, "notes": ["The spectrum is that of independent particles, without local fields or spin–orbit coupling. The free electrons' damping isn't calculated, but taken as 0.1 eV. The transitions between bands are smeared by 0.1 eV, and their lifetimes, which would smooth peaks and dips, are left out.", "A reflectance is a flat surface's at normal incidence, and the colour is that of its mirror reflection in daylight. They and ε are means over polarisations. The film is free-standing and has that mean ε, and the sunlight is AM1.5G. The sphere is far smaller than the wavelength, and a value for a range is a mean over photon energy.", "The lowest plasmon is taken as the first energy at which ε₁ rises through zero with an ε₂ under 2, or under 5 if that zero is sharp. The strongest peak of energy loss can lie far higher. Over 8 eV ε₁ often grazes zero, so the plasmon can be many eV wide, and another zero could have counted. Its energy hasn't been tested against measurement."], "caution": "The crystal's structure or ground state is in some doubt; see the notes after the results.", "structure": {"cell": {"a": 5.063, "c": 21.292}, "sites": [["Y", "3a", 0, 0, 0], ["Y", "6c", 0, 0, 0.1447], ["Ni", "3b", 0, 0, 0.5], ["Ni", "18h", 0.1646, 0.8354, 0.4001], ["B", "6c", 0, 0, 0.3315]], "relaxed_in": "r²SCAN", "starting_structure": "a guess, made by putting other elements into a structure that a learned potential had relaxed, and scaling its cell"}, "values": {"unscreened_plasma_energy_of_free_electrons_eV": 3.11, "least_unscreened_plasma_energy_over_polarisations_eV": 2.85, "polarisation_of_plasmon_and_onset": "along c", "lowest_plasmon_eV": 10.64, "interband_onset_eV": null, "reflectance_percent": {"450 nm": 52, "550 nm": 53, "633 nm": 56, "650 nm": 57}, "permittivity_at_633_nm": {"ε1": -2.5, "ε2": 19}, "interband_ε2": {"0.5 eV": 65, "0.75 eV": 36, "1 eV": 44, "1.25 eV": 31, "1.5 eV": 24, "2 eV": 19, "3 eV": 13, "5 eV": 7.3}, "plasmonic_quality_−ε1/ε2_at_633_nm": 0.13, "colour_CIELAB": {"L*": 78, "a*": 1, "b*": 2, "C*": 2}, "sunlight_absorbed_by_an_opaque_piece_percent": 41, "daylight_through_a_10_nm_film_percent": 24, "width_of_hyperbolic_range_eV": 0.0, "absorption_of_a_small_sphere_in_water_um2_per_um3": {"400 to 700 nm": 16, "700 to 1350 nm": 5.0}, "mean_interband_ε2_from_800_to_2500_nm": 37}, "ground_state": {"method": "r²SCAN", "program": "dft", "energy_above_hull_meV_per_atom": 9, "magnetic_order": "none"}, "notes_on_the_results": {"notes": ["The free electrons' plasma energy is 3.11 eV (2.8 across c and 3.6 along c). The plasmon is given for light polarised along c, where the crystal conducts best. That polarisation's ε₁ first rises through zero at 0.82 eV, but with an ε₂ of 44 that is too damped to count as a plasmon. The lowest zero that is sharp, or has little loss, is the plasmon at 10.64 eV.", "For light polarised along c, the ε₂ of the transitions between bands is already over 1 at 0.3 eV, the lowest energy that is looked at, so no onset is given. A clear window, in which it stays under 1 just above the plasmon, is looked for only where the plasmon lies under 5 eV.", "At 633 nm, by axis, ε is −4.0 + 19i across c and 0.42 + 20i along c. Depending on the polarisation, it reflects 57% across c and 54% along c, a contrast of 4 points by the unrounded values.", "The absorption of a small sphere of it in water has no strong, clear peak between 0.5 and 5 eV, but rises to 69 μm² per μm³ by 5 eV. The sphere's plasmon needs ε₁ near −3.5 and a small ε₂.", "From 1.93 eV to 2.29 eV, ε₁ is negative for one polarisation and positive for another, and that is the widest of several such stretches. But to count as hyperbolic it has to be larger in size than ε₂ in both, and no such range is 0.05 eV wide. Within that stretch it comes nearest at 2.12 eV, where ε is −2.8 + 16i across c and 2.9 + 22i along c.", "The remaining notes are on the crystal's structure and ground state.", "The crystal lies 9 meV per atom above another structure of this formula, one from the Materials Project in space group P6_3/mmc."]}, "run_times": {"this_property": ["r²SCAN single point with independent-particle optics (12 atoms, 392 k-points, 185 bands, k·p interpolation between the k-points): 2.1 min on 4 vCPUs (AMD EPYC)."]}}